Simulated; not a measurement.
{"formula": "Co3(PO4)2·H2O", "space_group": "P2_1/c", "property": "electric field gradients and quadrupole couplings", "method": {"name": "r²SCAN+U (U = 2.3 eV on Co)", "program": "dft", "known_error": "In our tests on 74 crystals, none a known magnet or with a U, 83 quadrupole couplings lay typically 10% from the measured ones, but small ones can be far off, and in four salts with nearly degenerate d orbitals Fe's Mössbauer splittings were mostly 1.6 to 3 times too large."}, "notes": ["The gradients are for atoms at rest. Vzz is the tensor's principal value of largest size. A coupling is the size of eQVzz/h, for the isotope's tabulated quadrupole moment Q (Stone, IAEA, INDC(NDS)-0833, 2021). A site's number counts its element's sites in the structure's order.", "The gradients are those of the magnetic state, whose order, uneven filling of the orbitals or slight distortion can give a site a gradient or an asymmetry that the structure's symmetry forbids. Where it makes a site's atoms differ, the largest is given. An NQR line leaves out the hyperfine field of that order, which would split it.", "Our tests had no ²H. Where water or a CH₃, NH₃ or NH₄ group turns, a measured coupling is an average, and can be far smaller.", "The remaining notes are on the crystal's structure and ground state.", "In our tests on oxides, the gap in r²SCAN with a U missed measured ones by 0.5 eV on average, and was about as often too wide as too narrow.", "r²SCAN+U can choose the wrong magnetic order, or give one to a crystal that really has none."], "caution": "Some of these results are doubtful; see the notes after them.", "structure": {"cell": {"a": 8.736, "b": 4.881, "c": 16.818, "beta": 95.88}, "sites": [["Co", "4e", 0.068, 0.2108, 0.3468], ["Co", "4e", 0.168, 0.295, 0.0582], ["Co", "4e", 0.4347, 0.5075, 0.3234], ["H", "4e", 0.4122, 0.702, 0.0669], ["H", "4e", 0.429, 0.0526, 0.4078], ["P", "4e", 0.1844, 0.7088, 0.4458], ["P", "4e", 0.2643, 0.0172, 0.2211], ["O", "4e", 0.0383, 0.6479, 0.9024], ["O", "4e", 0.1138, 0.64, 0.711], ["O", "4e", 0.1406, 0.0992, 0.9525], ["O", "4e", 0.2164, 0.675, 0.0305], ["O", "4e", 0.2468, 0.2422, 0.2855], ["O", "4e", 0.3099, 0.1599, 0.1446], ["O", "4e", 0.3181, 0.7489, 0.397], ["O", "4e", 0.4046, 0.6684, 0.7453], ["O", "4e", 0.4788, 0.2317, 0.4159]], "relaxed_in": "r²SCAN+U (U = 2.3 eV on Co)", "starting_structure": "a measured one from the Crystallography Open Database"}, "values": {"sites": {"Co1": {"Vzz_1e21_V_per_m2": 2.82, "asymmetry": 0.69, "Vzz_axis": "at 29° to its shortest bond (to O)", "isotope": "59Co", "quadrupole_coupling_size_MHz": 28.7, "highest_NQR_line_MHz": 5.83}, "Co2": {"Vzz_1e21_V_per_m2": -2.1, "asymmetry": 0.45, "Vzz_axis": "at 69° to its shortest bond (to O)", "isotope": "59Co", "quadrupole_coupling_size_MHz": 21.4, "highest_NQR_line_MHz": 4.48}, "Co3": {"Vzz_1e21_V_per_m2": -8.69, "asymmetry": 0.7, "Vzz_axis": "at 65° to its shortest bond (to O)", "isotope": "59Co", "quadrupole_coupling_size_MHz": 88.3, "highest_NQR_line_MHz": 17.9}, "H1": {"Vzz_1e21_V_per_m2": 3.5, "asymmetry": 0.12, "isotope": "2H", "quadrupole_coupling_size_MHz": 0.242, "highest_NQR_line_MHz": 0.189}, "H2": {"Vzz_1e21_V_per_m2": 3.39, "asymmetry": 0.12, "isotope": "2H", "quadrupole_coupling_size_MHz": 0.234, "highest_NQR_line_MHz": 0.183}, "P1": {"Vzz_1e21_V_per_m2": -2.59, "asymmetry": 0.7}, "P2": {"Vzz_1e21_V_per_m2": -0.82, "asymmetry": 0.57}, "O1": {"Vzz_1e21_V_per_m2": 8.37, "asymmetry": 0.9, "isotope": "17O", "quadrupole_coupling_size_MHz": 5.18, "highest_NQR_line_MHz": 1.39}, "O2": {"Vzz_1e21_V_per_m2": 10.3, "asymmetry": 0.16, "isotope": "17O", "quadrupole_coupling_size_MHz": 6.4, "highest_NQR_line_MHz": 1.91}, "O3": {"Vzz_1e21_V_per_m2": -8.32, "asymmetry": 0.93, "isotope": "17O", "quadrupole_coupling_size_MHz": 5.15, "highest_NQR_line_MHz": 1.38}, "O4": {"Vzz_1e21_V_per_m2": 8.71, "asymmetry": 0.39, "isotope": "17O", "quadrupole_coupling_size_MHz": 5.39, "highest_NQR_line_MHz": 1.57}, "O5": {"Vzz_1e21_V_per_m2": 8.6, "asymmetry": 0.82, "isotope": "17O", "quadrupole_coupling_size_MHz": 5.33, "highest_NQR_line_MHz": 1.45}, "O6": {"Vzz_1e21_V_per_m2": 8.69, "asymmetry": 0.79, "isotope": "17O", "quadrupole_coupling_size_MHz": 5.38, "highest_NQR_line_MHz": 1.47}, "O7": {"Vzz_1e21_V_per_m2": 8.73, "asymmetry": 0.41, "isotope": "17O", "quadrupole_coupling_size_MHz": 5.41, "highest_NQR_line_MHz": 1.57}, "O8": {"Vzz_1e21_V_per_m2": 8.6, "asymmetry": 0.71, "isotope": "17O", "quadrupole_coupling_size_MHz": 5.33, "highest_NQR_line_MHz": 1.48}, "O9": {"Vzz_1e21_V_per_m2": -13.1, "asymmetry": 0.73, "isotope": "17O", "quadrupole_coupling_size_MHz": 8.12, "highest_NQR_line_MHz": 2.24}}}, "ground_state": {"method": "r²SCAN+U", "program": "dft", "energy_above_hull_meV_per_atom": 12, "magnetic_order": "antiferromagnetic"}, "notes_on_the_results": {"notes": ["By Löwdin's projections, Co1's d orbitals hold 7.22 electrons, and dxy + dx²−y² − (dxz + dyz)/2 − dz² is +0.20, with z along the axis of Vzz; Co2's d orbitals hold 7.22 electrons, and dxy + dx²−y² − (dxz + dyz)/2 − dz² is −0.10, with z along the axis of Vzz; Co3's d orbitals hold 7.21 electrons, and dxy + dx²−y² − (dxz + dyz)/2 − dz² is −0.43, with z along the axis of Vzz. These counts move charge from anions to cations, so they compare only between sites with like neighbours, and to about 0.03 electron. A positive imbalance makes Vzz more positive, but uneven p orbitals, which aren't counted, often outweigh it.", "Where the asymmetry is near 1, Vzz's sign and axis say little.", "The remaining notes are on the crystal's structure and ground state.", "The electrons with a U may settle in several states, and this is the lowest that a search found in this cell."]}, "run_times": {"this_property": ["r²SCAN+U single point with electric field gradients (64 atoms, 70 k-points, spin-polarised): 5.5 min on 16 vCPUs (AMD EPYC).", "r²SCAN+U single point (64 atoms, 70 k-points, spin-polarised): 8.2 min on 16 vCPUs (AMD EPYC).", "Together these used 3.7 vCPU-hours."]}}